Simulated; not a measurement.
{"formula": "TlInSe2", "space_group": "I4/mcm", "property": "an insulator's band gap by Slater's half-occupation idea, a semilocal stand-in for GW", "method": {"name": "the DFT-1/2 method, starting from the crystal as relaxed in r²SCAN+rVV10", "program": "VASP 6.6.1; Quantum ESPRESSO 7.5 for the free atoms' tabulated potentials", "run_in": "PBEsol-1/2", "in_general": "Ferreira, Marques and Teles's method (2008) adds to PBEsol the change in an atom's potential on losing half an electron, cut off to give the widest gap. It is self-consistent, without spin–orbit coupling. Against Tran and Blaha's measured gaps (2017), ours average 0.3 eV too wide for 32 semiconductors (at worst 1.0), and too narrow for five wide-gap oxides (0.5), seven wide-gap halides (1.0), and copper(I) oxide and halides (0.9). Quantum ESPRESSO's atomic code gives that change in the potential, and VASP the levels. Our own scripts trim the change, add it to the PAW data, choose the shells and radii, and find the band edges.", "caveats": ["Its base functional and its rule for d shells were kept here partly because the alternatives overshot measured gaps further, and this crystal may have been among those compared."]}, "values": {"band_gap_in_PBEsol-1/2_in_eV": 1.96, "excess_of_the_least_direct_gap_over_the_band_gap_in_PBEsol-1/2_in_eV": 0.04}, "structure": {"cell": {"a": 8.06, "c": 6.859}, "sites": [["Tl", "4a", 0, 0, 0.25], ["In", "4b", 0, 0.5, 0.25], ["Se", "8h", 0.1736, 0.6736, 0]], "relaxed_in": "r²SCAN+rVV10", "starting_structure": "a measured one from the Crystallography Open Database"}, "notes_on_the_results": {"notes": ["Band gap in PBEsol-1/2, by VASP, on the structure that r²SCAN+rVV10 gave: 1.96 eV, indirect, from the zone-boundary point k = (1, 0, 0) to a point near k = (0.5, 0.5, 0.25). The least direct gap is 2.00 eV, at the zone-boundary point k = (1, 0, 0). Here k is in the reciprocal axes of the conventional cell.", "In plain PBEsol, the valence top's projection on the atoms' orbitals is 63% Se p and 35% Tl s. Half an electron was taken from each of Se 4p and Tl 6s.", "The radii were scanned on a coarser k-mesh, where plain PBEsol gives a gap of 0.49 eV. With Se 4p's potential cut off at 1.63, 1.91 and 2.23 Å, the gap is 1.71, 1.95 and 1.77 eV, against 0.74 without it, so 1.93 Å was taken, at the peak of a curve through those. With Tl 6s's potential cut off at 1.19, 1.39 and 1.62 Å, the gap is 1.78, 1.95 and 1.80 eV, against 1.58 without it, so 1.39 Å was taken.", "With the correction, the projection is 62% Se p and 36% Tl s at the valence top, and 37% Tl p, 31% In s, 16% Se p and 10% Se s at the conduction bottom. Spin–orbit coupling, which is left out, would lower a bottom of Tl p and narrow the gap.", "Band gap in r²SCAN+rVV10 itself, by our DFT code in the ground state: 0.92 eV, direct, at the zone-boundary point k = (1, 0, 0)."]}, "run_times": {"this_calculation": ["VASP, PBEsol-1/2 ground state and band-edge search, with the coarser runs that choose the correction (8 atoms, 5×5×5 k-mesh): 8.0 min on 16 vCPUs (Intel Xeon)."]}}